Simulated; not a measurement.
{"formula": "Bi7O5F11", "space_group": "C2", "property": "relaxed structure and formation energy", "method": {"name": "r²SCAN", "program": "dft", "known_error": "On oxides and halides in our tests, it missed measured formation enthalpies by 0.07 eV per atom and volumes by 1% on average. Its competing phases and elements may have used any of our builds. Put on one zero, their energies agreed within 0.13 meV per atom in nine of ten, but about one magnetic run in fifty ended in another state."}, "notes": ["The values with spin–orbit coupling rest on a further run, with no atom moved. All the others leave it out. In our tests on four compounds of Pb, formation energies lay 0.12 eV per atom below measured enthalpies on average without the coupling, and 0.03 below with it.", "The hull is built from a list of measured and predicted phases of these elements, in the same method. Most of those were relaxed by a learned potential and then loosely by DFT, which in a few left the potential's cell as it was.", "Without spin–orbit coupling, which lowers free atoms of Tl, Pb, Bi and Po, the cohesive energy is too high.", "A label such as Bi1 counts that element's sites, in the structure's order.", "The formation energy is relative to rhombohedral Bi, O₂ molecules and F₂ molecules.", "Our list of phases has no other structure of this formula, so none was compared.", "With spin–orbit coupling a gap in r²SCAN is usually too narrow, so it needn't be nearer the real one than the gap without."], "values": {"formation_energy_eV_per_atom": -2.198, "energy_above_hull_meV_per_atom": 0, "cohesive_energy_eV_per_atom": 3.93, "band_gap_eV": 4.53, "gap_is_direct": false, "least_direct_gap_eV": 4.55, "density_g_per_cm3": 8.49, "volume_Å3_per_atom": 14.89, "magnetic_order": "none", "formation_energy_with_spin_orbit_eV_per_atom": -2.04, "band_gap_with_spin_orbit_eV": 3.95, "least_direct_gap_with_spin_orbit_eV": 3.97, "dimensions_of_bonding": 3, "is_polar": true, "nearest_neighbours_Å": {"Bi–O": 2.13, "Bi–F": 2.22}, "neighbours": {"Bi1": "4 O (2 at 2.17 and 2 at 2.35 Å) and 4 F (2 at 2.77 and 2 at 2.80 Å)", "Bi2": "3 O (1 at 2.21, 1 at 2.29 and 1 at 2.36 Å) and 5 F at 2.26 to 2.94 Å [1 more F at 3.41 Å]", "Bi3": "6 F at 2.22 to 2.73 Å and 2 O at 2.22 and 2.25 Å", "Bi4": "2 O at 2.13 and 2.43 Å and 5 F at 2.30 to 2.68 Å [1 more F at 3.01 Å]", "O1 and O2": "4 Bi at 2.21 to 2.43 Å", "O3": "3 Bi (1 at 2.13, 1 at 2.17 and 1 at 2.29 Å)", "F1 and F2": "4 Bi at 2.44 to 2.77 Å", "F3 and F6": "3 Bi at 2.26 to 2.68 Å", "F4": "3 Bi (1 at 2.30, 1 at 2.43 and 1 at 2.80 Å, the nearest two 124° apart)", "F5": "4 Bi (1 at 2.22 and 3 at 2.73 to 3.01 Å)"}, "shortest_distances_of_other_pairs_Å": {"Bi–Bi": 3.58}, "lowest_mixture_of_other_formulas": [{"formula": "Bi2OF4", "space_group": "C2/c", "share_of_atoms": 0.609, "formation_energy_eV_per_atom": -2.34, "structure_is_from": "the Materials Project"}, {"formula": "BiOF", "space_group": "P4/nmm", "share_of_atoms": 0.391, "formation_energy_eV_per_atom": -1.944, "structure_is_from": "the Materials Project"}], "energy_above_that_mixture_meV_per_atom": -13}, "measured": ["Measured at 293 K: a = 13.524 Å, b = 5.529 Å, c = 9.189 Å and β = 96.17° (European Journal of Solid State and Inorganic Chemistry 31, 943, 1994; COD 6000685). The relaxed volume is 0.3% larger. In the measured cell, the relaxed fractional coordinates put the farthest atom 0.37 Å from its measured place. One F atom's nearest neighbours in the measured crystal include O at 2.32 Å, and in the relaxed one those two lie 2.80 Å apart.", "Measured: band gap 4.05 eV (UV-vis diffuse reflectance).", "Measured: volume 14.85 Å³/atom (293 K, diffraction)."], "structure": {"cell": {"a": 13.547, "b": 5.536, "c": 9.178, "beta": 95.73}, "sites": [["Bi", "2a", 0, 0, 0], ["Bi", "4c", 0.0693, 0.6078, 0.7119], ["Bi", "4c", 0.1251, 0.0232, 0.4206], ["Bi", "4c", 0.193, 0.5953, 0.1392], ["O", "2b", 0, 0.8096, 0.5], ["O", "4c", 0.0573, 0.8233, 0.2257], ["O", "4c", 0.107, 0.7295, 0.9499], ["F", "2b", 0, 0.3037, 0.5], ["F", "4c", 0.0578, 0.3321, 0.2169], ["F", "4c", 0.1418, 0.972, 0.6918], ["F", "4c", 0.179, 0.2434, 0.981], ["F", "4c", 0.1894, 0.6587, 0.4643], ["F", "4c", 0.2439, 0.9671, 0.2419]], "relaxed_in": "r²SCAN", "before_relaxation": {"source": "a measured one from the Crystallography Open Database", "space_group": "C2", "cell": {"a": 13.524, "b": 5.529, "c": 9.189, "beta": 96.17}, "sites": [["Bi", "2a", 0, 0, 0], ["Bi", "4c", 0.0689, 0.6034, 0.7129], ["Bi", "4c", 0.1258, 0.0182, 0.4208], ["Bi", "4c", 0.1939, 0.5904, 0.1396], ["O", "2b", 0, 0.7394, 0.5], ["O", "4c", 0.076, 0.8084, 0.23], ["O", "4c", 0.101, 0.7234, 0.958], ["F", "2b", 0, 0.3204, 0.5], ["F", "4c", 0.053, 0.3134, 0.215], ["F", "4c", 0.141, 0.9934, 0.703], ["F", "4c", 0.181, 0.2354, 0.983], ["F", "4c", 0.195, 0.6744, 0.446], ["F", "4c", 0.245, 0.9864, 0.233]]}}, "notes_on_the_results": {"notes": ["DFT reaches this structure both by itself and after a learned potential has taken the relaxation's first steps. No distortion of lower symmetry was looked for, except any that an order of spins or orbitals brings, so the crystal may be unstable against one.", "Through its 2 to 4 O and 4 to 6 F, each Bi shares a face with 0 to 1 Bi, edges with 4 to 8 Bi, and corners with 4 to 8 Bi.", "The relaxed crystal is itself among the listed phases, one from the Materials Project, and the Materials Project or the COD lists a sample in its space group.", "No moments survive from a start with parallel spins.", "The band gap is indirect, from a point near k = (0, 0.35, 0.5) to the zone-boundary point k = (1, 0, 0). The least direct gap lies at the zone-boundary point k = (1, 0, 0). Here k is in the reciprocal axes of the conventional cell.", "Without spin–orbit coupling, a wide gap in r²SCAN of an oxide of Bi is typically within about 10% of the measured edge of absorption."]}, "run_times": {"relaxation_and_ground_state": ["The learned potential PET-MAD, first guess at the structure, which DFT may not use (23 atoms): 12 s on 4 vCPUs (AMD EPYC).", "r²SCAN single point, 3 runs (23 atoms): from 15 s (24 k-points) to 36 s (30 k-points, spin-polarised) on 4 vCPUs (AMD EPYC), summing to 87 s.", "r²SCAN single point (23 atoms, 108 k-points): 13 s on 16 vCPUs (AMD EPYC).", "r²SCAN relaxation, 2 runs (23 atoms, 7 steps): 11 s (24 k-points) and 17 s (30 k-points) on 16 vCPUs (AMD EPYC).", "r²SCAN single point with band energies, 2 runs (23 atoms, 30 k-points): 15 s (bands at 49 k-points) and 18 s (bands at 80 k-points) on 16 vCPUs (AMD EPYC).", "r²SCAN+SOC single point with band energies, 2 runs (23 atoms, 24 k-points): 29 s (bands at 11 k-points) and 29 s (with a search for the band edges over many further k-points) on 16 vCPUs (AMD EPYC).", "Together these used 42 vCPU-minutes."]}}